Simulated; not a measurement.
{"property": "hyperfine couplings of a paramagnetic defect, as ESR and ENDOR would see them", "host": "wurtzite ZnO", "formula": "ZnO", "defect": "P on a site of O", "symbol": "P_O", "charge": 0, "spin_S": "1/2", "method": "Every coupling is calculated by DFT, and not measured, in the plane-wave PAW program VASP 6.6.1 (a patched build), with the tensors as in Szász, Hornos, Marsman and Gali (Phys. Rev. B 88, 075202). Each is under its method's name: the screened hybrid HSE06; DD-PBE0, an unscreened hybrid with a share of 1/ε∞ = 0.229 of exact exchange (with ε∞ from r²SCAN in our DFT code); the meta-GGA r²SCAN; or the GGA PBEsol. With less exact exchange a trapped carrier tends to spread further. The cell has 140 sites, on r²SCAN's lattice from our DFT code, with one mean-value k-point, a cutoff of 400 eV and the PAW files O, P_GW and Zn_GW. The starting structure and the spin came from an earlier search over sites, shapes and spins, in r²SCAN and HSE06 in our DFT code. HSE06 relaxed it at that spin, aiming at forces under 0.05 eV/Å. Each method was then made self-consistent at that one structure and spin, from HSE06's orbitals. To show the one k-point's error, which is probably smaller in the hybrids, PBEsol was also run on a 2×2×2 Monkhorst–Pack mesh. The contact term includes VASP's perturbative term for the core's polarisation at O, which VASP finds with a GGA's potential in every method. It leaves out the frozen core's polarisation at P and Zn. The calculation is scalar-relativistic, with no spin–orbit coupling, and so has no g shift and no orbital term. It has no vibrations either. Nuclear spins, moments and abundances are from EasySpin's table, after Stone (IAEA INDC(NDS)-0658 and 0650). For Zn the quadrupole moment is from Stone's later table (INDC(NDS)-0833).", "lab_check": "For nuclei other than transition-metal guests' own, the method passed its check against 73 measured couplings of 45 centres: HSE06's median error in a coupling's size was 7%, with 65 within 30%. DD-PBE0's was 7%, r²SCAN's 10% and PBEsol's 19%. HSE06's median error in 16 measured quadrupole couplings' sizes was 8%, and 58 of 71 centres had the point group of their source's model. Signs weren't checked, and many of the measured values were read from abstracts or from others' tables. Another 8 measured centres have no finished calculation.", "known_error": "In tests in HSE06 on a few centres, the largest coupling of the atom with the most spin changed by up to 7% in a cell twice as large (5 centres, in SiC, AlN, Si₃N₄ and HfO₂), by up to 3% with a higher cutoff and finer grids (9 centres), and by under 1% when relaxed further (10). In the first two of those tests, weaker couplings changed by up to 11% and 6%. All of those were at the Γ point. For five more centres in smaller cells of InGaZnO₄, In₂O₃ and ZnO, three of them at a mean-value point, the higher cutoff and finer grids changed none by over 4%. In narrower gaps the spin reaches further, and the errors are larger: for Se⁺ in Si, in PBEsol, 512 sites on a mesh changed the nearest Si's coupling by about 20%, and a weaker one by over a factor of two. Each PAW file was tested on a few small radicals or free ions, against all-electron X2C in PySCF in the same functional, with the coupling's operator by our own code. Each isotope below has VASP's error in a for the worst test with s-like spin, and for the worst with pure p or d spin, whose a comes from polarisation alone, where there was such a test. Those errors are percentages of the all-electron HSE06 value, and a positive one lies on the side away from zero. With p or d spin, much of r²SCAN's and PBEsol's difference from HSE06 in a is this error in the core's treatment, so b and the atoms' spins compare the functionals more fairly. The field gradients weren't tested in that way. Quadrupole couplings of B, Zn, Ga, Ge and In may be somewhat off. Searching 47 defects again, with three times the random moves, found a state that was over 0.1 eV lower at 5 of their 154 stable charges (3%), all in oxides.", "definitions": "Couplings are for H = S·A·I, with the state's whole spin S, and include the sign of the isotope's magnetic moment. The isotropic part a is the contact term. The axial part b is half of the dipolar principal value of largest size, so an axial tensor has a + 2b along its axis and a − b across it. At g = 2, 28.0 MHz splits a line by 1 mT. Vzz is the electric field gradient's principal value of largest size, and η is |Vxx − Vyy|/|Vzz|. In the methods other than HSE06, b and Vzz are from the principal values whose axes lie nearest to HSE06's. An atom's spin is the net spin, in electrons, of all the space that is nearer to it than to any other atom, so a vacancy's is shared among its neighbours. The parts by angular momentum are those within its PAW sphere, which misses much of a diffuse orbital and can take in some of a neighbour's. Places are in Å from the defect's middle. They and the axes are in the Cartesian frame of the primitive cell below. A small v is a vacancy.", "structure_in_HSE06": {"in_words": "One P lies on a 4-fold site of O, with 4 Zn at 2.26 to 2.29 Å.", "atoms_as_element_x_y_z_spin": ["P 0.00 0.00 0.00 0.55", "Zn 0.06 -2.14 0.71 0.05", "Zn 1.81 1.07 0.83 0.04", "Zn -1.83 1.14 0.71 0.05", "Zn -0.10 -0.04 -2.29 0.05"]}, "spin_on_all_atoms_by_element": {"HSE06": {"O": 0.25, "P": 0.55, "Zn": 0.2}, "DD-PBE0": {"O": 0.26, "P": 0.54, "Zn": 0.2}, "r²SCAN": {"O": 0.3, "P": 0.5, "Zn": 0.2}, "PBEsol": {"O": 0.33, "P": 0.45, "Zn": 0.22}, "PBEsol on the mesh": {"O": 0.33, "P": 0.44, "Zn": 0.23}}, "isotopes": {"³¹P": {"I": "1/2", "γ/2π_MHz/T": 17.251, "natural_abundance_percent": 100.0, "tests_on_radicals": {"with s-like spin": {"all_electron_a_in_HSE06_MHz": 1159, "VASP's_error_percent": {"HSE06": 2, "r²SCAN": -4, "PBEsol": 3}}, "with pure p spin": {"all_electron_a_in_HSE06_MHz": 131, "VASP's_error_percent": {"HSE06": 14, "r²SCAN": -21, "PBEsol": 31}}, "VASP's_error_in_b_in_HSE06_percent": -1}}, "¹⁷O": {"I": "5/2", "γ/2π_MHz/T": -5.774, "Q_barn": -0.0256, "natural_abundance_percent": 0.038, "tests_on_radicals": {"with s-like spin": {"all_electron_a_in_HSE06_MHz": -275, "VASP's_error_percent": {"HSE06": 3, "r²SCAN": 15, "PBEsol": 6}}, "with pure p spin": {"all_electron_a_in_HSE06_MHz": -58.8, "VASP's_error_percent": {"HSE06": 5, "r²SCAN": 69, "PBEsol": 19}}, "VASP's_error_in_b_in_HSE06_percent": 2}}, "⁶⁷Zn": {"I": "5/2", "γ/2π_MHz/T": 2.669, "Q_barn": 0.122, "natural_abundance_percent": 4.1, "tests_on_radicals": {"with s-like spin": {"all_electron_a_in_HSE06_MHz": 577, "VASP's_error_percent": {"HSE06": -2, "r²SCAN": -1, "PBEsol": 0}}, "VASP's_error_in_b_in_HSE06_percent": 3}}}, "about_the_shells": "No symmetry was imposed on the runs. The approximate point group has those of the crystal's operations that keep the nearby atoms within 0.07 Å (0.2 Å in a flexible network, if its bonds match), and the main spins and their couplings within 15%, in HSE06 or on a mesh if one was run. Spins and tensors are averaged over it, since the supercell and its k-point often have less symmetry than the defect. Where they split like nuclei by more than that, the group found is too low. A shell is the nuclei of one element that lie about as far from the defect's middle and whose principal values match within about 5% of the largest, by symmetry or by chance. Its values are their mean, and its place, neighbours and axis are those of one of them. Only the defect's own atoms, those with the most spin and the most strongly coupled are given, and none that lies nearly as close to the defect's image in the next cell. The values are for one frozen structure, whose spin can be gathered on fewer atoms than ESR finds. A real centre that hops or tunnels between like distortions shows their average, and one on another of the host's sites may differ. This centre's point group is instead that of a tighter relaxation in our DFT code. Its atoms' places here fit that group too, but its main spins or their tensors depart from it by over 15%, so their means are rougher than usual.", "approximate_point_group": "Cs", "shells": [{"nucleus": "³¹P", "count": 1, "role": "the defect's own and the one with the most spin in HSE06", "place_Å": "0.00 0.00 0.00", "neighbours": "4 Zn at 2.26 to 2.29 Å", "spin_on_each_atom": {"HSE06": 0.549, "DD-PBE0": 0.544, "r²SCAN": 0.501, "PBEsol": 0.445, "PBEsol on the mesh": 0.442}, "spin_in_its_sphere_in_HSE06": {"s": 0.007, "p": 0.328, "d": 0.002}, "isotropic_a_MHz": {"r²SCAN": 117, "PBEsol": 73.1, "PBEsol on the mesh": 71.9}, "axial_b_MHz": {"HSE06": 215, "DD-PBE0": 213, "r²SCAN": 194, "PBEsol": 173, "PBEsol on the mesh": 171}, "principal_values_in_HSE06_MHz": [451, -195, -193], "axis_of_b_in_HSE06": "0.66 0.38 -0.64"}, {"nucleus": "¹⁷O", "count": 1, "place_Å": "1.59 0.93 -2.63", "from_the_nearest_atom_with_the_most_spin_Å": 3.22, "neighbours": "4 Zn at 1.97 to 1.98 Å", "spin_on_each_atom": {"HSE06": 0.061, "DD-PBE0": 0.062, "r²SCAN": 0.066, "PBEsol": 0.07, "PBEsol on the mesh": 0.065}, "spin_in_its_sphere_in_HSE06": {"s": 0.003, "p": 0.05}, "isotropic_a_MHz": {"HSE06": -25.0, "DD-PBE0": -24.6, "r²SCAN": -25.3, "PBEsol": -19.1, "PBEsol on the mesh": -19.2}, "core's_part_of_a_in_HSE06_MHz": 8.22, "axial_b_MHz": {"HSE06": -9.79, "DD-PBE0": -9.87, "r²SCAN": -10.6, "PBEsol": -10.7, "PBEsol on the mesh": -9.87}, "principal_values_in_HSE06_MHz": [-44.6, -15.3, -15.2], "axis_of_b_in_HSE06": "-0.56 -0.32 0.76", "quadrupole_coupling_eQVzz/h_MHz": {"HSE06": -0.75, "DD-PBE0": -0.75, "r²SCAN": -0.74, "PBEsol": -0.71, "PBEsol on the mesh": -0.71}, "η_in_HSE06": 0.31}, {"nucleus": "¹⁷O", "count": 2, "place_Å": "-1.66 0.97 2.67", "from_the_nearest_atom_with_the_most_spin_Å": 3.29, "neighbours": "4 Zn at 1.97 to 1.99 Å", "spin_on_each_atom": {"HSE06": 0.034, "DD-PBE0": 0.034, "r²SCAN": 0.037, "PBEsol": 0.04, "PBEsol on the mesh": 0.037}, "spin_in_its_sphere_in_HSE06": {"s": 0.002, "p": 0.029}, "isotropic_a_MHz": {"HSE06": -13.5, "DD-PBE0": -13.3, "r²SCAN": -13.9, "PBEsol": -10.5, "PBEsol on the mesh": -10.9}, "core's_part_of_a_in_HSE06_MHz": 4.72, "axial_b_MHz": {"HSE06": -5.74, "DD-PBE0": -5.8, "r²SCAN": -6.34, "PBEsol": -6.41, "PBEsol on the mesh": -5.93}, "principal_values_in_HSE06_MHz": [-25.0, -7.84, -7.66], "axis_of_b_in_HSE06": "-0.43 0.36 0.83", "quadrupole_coupling_eQVzz/h_MHz": {"HSE06": -0.58, "DD-PBE0": -0.58, "r²SCAN": -0.57, "PBEsol": -0.54, "PBEsol on the mesh": -0.55}, "η_in_HSE06": 0.69}, {"nucleus": "⁶⁷Zn", "count": 2, "place_Å": "0.06 -2.14 0.71", "from_the_nearest_atom_with_the_most_spin_Å": 2.26, "neighbours": "3 O at 1.95 to 1.98 Å and 1 P at 2.26 Å", "spin_on_each_atom": {"HSE06": 0.049, "DD-PBE0": 0.049, "r²SCAN": 0.046, "PBEsol": 0.047, "PBEsol on the mesh": 0.048}, "spin_in_its_sphere_in_HSE06": {"s": 0.003, "p": 0.013, "d": 0.017}, "isotropic_a_MHz": {"HSE06": 11.9, "DD-PBE0": 11.5, "r²SCAN": 3.98, "PBEsol": 7.47, "PBEsol on the mesh": 7.81}, "axial_b_MHz": {"HSE06": 4.98, "DD-PBE0": 5.0, "r²SCAN": 4.98, "PBEsol": 4.77, "PBEsol on the mesh": 4.78}, "principal_values_in_HSE06_MHz": [21.9, 7.33, 6.49], "axis_of_b_in_HSE06": "-0.24 0.96 -0.17", "quadrupole_coupling_eQVzz/h_MHz": {"HSE06": 7.42, "DD-PBE0": 7.45, "r²SCAN": 7.26, "PBEsol": 7.78, "PBEsol on the mesh": 7.89}, "η_in_HSE06": 0.85}, {"nucleus": "⁶⁷Zn", "count": 1, "place_Å": "-0.10 -0.04 -2.29", "from_the_nearest_atom_with_the_most_spin_Å": 2.29, "neighbours": "3 O at 1.95 to 1.98 Å and 1 P at 2.29 Å", "spin_on_each_atom": {"HSE06": 0.053, "DD-PBE0": 0.053, "r²SCAN": 0.051, "PBEsol": 0.052, "PBEsol on the mesh": 0.049}, "spin_in_its_sphere_in_HSE06": {"s": 0.003, "p": 0.016, "d": 0.018}, "isotropic_a_MHz": {"HSE06": 9.41, "DD-PBE0": 9.0, "r²SCAN": 0.95, "PBEsol": 5.39, "PBEsol on the mesh": 4.64}, "axial_b_MHz": {"HSE06": 5.51, "DD-PBE0": 5.54, "r²SCAN": 5.44, "PBEsol": 5.28, "PBEsol on the mesh": 4.94}, "principal_values_in_HSE06_MHz": [20.4, 5.07, 2.72], "axis_of_b_in_HSE06": "0.16 0.09 0.98", "quadrupole_coupling_eQVzz/h_MHz": {"HSE06": 11.7, "DD-PBE0": 11.7, "r²SCAN": 11.4, "PBEsol": 11.9, "PBEsol on the mesh": 11.4}, "η_in_HSE06": 0.81}, {"nucleus": "¹⁷O", "count": 2, "place_Å": "-1.64 -2.88 0.03", "from_the_nearest_atom_with_the_most_spin_Å": 3.32, "neighbours": "4 Zn at 1.96 to 1.98 Å", "spin_on_each_atom": {"HSE06": 0.025, "DD-PBE0": 0.025, "r²SCAN": 0.028, "PBEsol": 0.03, "PBEsol on the mesh": 0.031}, "spin_in_its_sphere_in_HSE06": {"s": 0.001, "p": 0.021}, "isotropic_a_MHz": {"HSE06": -9.58, "DD-PBE0": -9.41, "r²SCAN": -10.1, "PBEsol": -7.42, "PBEsol on the mesh": -8.39}, "core's_part_of_a_in_HSE06_MHz": 3.46, "axial_b_MHz": {"HSE06": -4.31, "DD-PBE0": -4.35, "r²SCAN": -4.85, "PBEsol": -4.84, "PBEsol on the mesh": -5.02}, "principal_values_in_HSE06_MHz": [-18.2, -5.38, -5.17], "axis_of_b_in_HSE06": "0.49 0.86 0.16", "quadrupole_coupling_eQVzz/h_MHz": {"HSE06": -0.81, "DD-PBE0": -0.81, "r²SCAN": -0.79, "PBEsol": -0.77, "PBEsol on the mesh": -0.74}, "η_in_HSE06": 0.63}, {"nucleus": "¹⁷O", "count": 2, "place_Å": "3.29 0.02 0.04", "from_the_nearest_atom_with_the_most_spin_Å": 3.29, "neighbours": "4 Zn at 1.96 to 1.98 Å", "spin_on_each_atom": {"HSE06": 0.023, "DD-PBE0": 0.023, "r²SCAN": 0.027, "PBEsol": 0.028, "PBEsol on the mesh": 0.03}, "spin_in_its_sphere_in_HSE06": {"s": 0.001, "p": 0.019}, "isotropic_a_MHz": {"HSE06": -8.25, "DD-PBE0": -8.09, "r²SCAN": -8.74, "PBEsol": -6.11, "PBEsol on the mesh": -6.98}, "core's_part_of_a_in_HSE06_MHz": 3.22, "axial_b_MHz": {"HSE06": -4.01, "DD-PBE0": -4.04, "r²SCAN": -4.57, "PBEsol": -4.57, "PBEsol on the mesh": -4.8}, "principal_values_in_HSE06_MHz": [-16.3, -4.34, -4.15], "axis_of_b_in_HSE06": "0.99 -0.14 0.05", "quadrupole_coupling_eQVzz/h_MHz": {"HSE06": -0.82, "DD-PBE0": -0.82, "r²SCAN": -0.8, "PBEsol": -0.77, "PBEsol on the mesh": -0.74}, "η_in_HSE06": 0.69}, {"nucleus": "⁶⁷Zn", "count": 1, "place_Å": "1.81 1.07 0.83", "from_the_nearest_atom_with_the_most_spin_Å": 2.26, "neighbours": "3 O at 1.95 to 1.97 Å and 1 P at 2.26 Å", "spin_on_each_atom": {"HSE06": 0.038, "DD-PBE0": 0.038, "r²SCAN": 0.037, "PBEsol": 0.038, "PBEsol on the mesh": 0.04}, "spin_in_its_sphere_in_HSE06": {"s": 0.002, "p": 0.011, "d": 0.015}, "isotropic_a_MHz": {"HSE06": 4.75, "DD-PBE0": 4.3, "r²SCAN": -2.25, "PBEsol": 0.16, "PBEsol on the mesh": 1.54}, "axial_b_MHz": {"HSE06": 4.19, "DD-PBE0": 4.2, "r²SCAN": 4.25, "PBEsol": 4.02, "PBEsol on the mesh": 4.27}, "principal_values_in_HSE06_MHz": [13.1, 0.99, 0.12], "axis_of_b_in_HSE06": "0.68 0.39 0.62", "quadrupole_coupling_eQVzz/h_MHz": {"HSE06": 5.7, "DD-PBE0": 5.71, "r²SCAN": 5.79, "PBEsol": 6.47, "PBEsol on the mesh": 6.53}, "η_in_HSE06": 0.67}], "agreement_between_methods": {"about": "Each is against HSE06. The overlap is 1 − Σ|s − s′|/Σ(|s| + |s′|) over all atoms, and is 1 where their spins are the same. The counts and the mean are over the shells above that have a principal value of 5 MHz or more in HSE06, and the mean is of the changes' sizes, in the principal value whose axis lies nearest to that of HSE06's largest. DD-PBE0 has nearly HSE06's share of exact exchange in this host, so their agreement is little test.", "DD-PBE0": {"overlap_of_the_atoms'_spins": 1.0, "shells_with_the_same_sign_of_a": "8 of 8", "same_strongest_shell": true, "mean_change_in_the_largest_principal_value_percent": 1}, "r²SCAN": {"overlap_of_the_atoms'_spins": 0.94, "shells_with_the_same_sign_of_a": "7 of 8", "same_strongest_shell": true, "mean_change_in_the_largest_principal_value_percent": 22}, "PBEsol": {"overlap_of_the_atoms'_spins": 0.89, "shells_with_the_same_sign_of_a": "8 of 8", "same_strongest_shell": true, "mean_change_in_the_largest_principal_value_percent": 15}}, "host_crystal": {"space_group": "P6_3mc", "primitive_cell_Å": ["3.2354 0.0000 0.0000", "-1.6177 2.8020 0.0000", "0.0000 0.0000 5.2115"], "supercell_matrix": [[2, 4, -1], [1, -3, -1], [-4, -3, -1]], "nearest_image_Å": 12.4}, "run_times": ["a rough start in PBEsol or PBEsol+U, an HSE06 relaxation, and the couplings in HSE06 and then in the three other methods, and in PBEsol on a mesh, in VASP (140 atoms): 5,134 s on 32 vCPUs (AMD EPYC)."]}